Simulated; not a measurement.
{"formula": "NbMoNi14", "space_group": "P4/mmm", "property": "Bader charges", "method": {"name": "r²SCAN, with Bader's analysis of the density", "program": "our DFT code", "known_error": "In our tests on over 100 crystals, our DFT code's and VASP's mean charges of an element differed by 0.01 e in the median, and by about 0.3 e at most, in perchlorates, where our DFT code's match a calculation with all the electrons."}, "notes": ["Sites are numbered by element in the order of the structure's list, and are given only where an element's atoms differ by 0.05 e or more.", "A Bader charge is not an oxidation state: in a salt it's usually smaller, and in an alloy it also counts how the atoms share the space.", "Our own script averages the atoms' charges, and gives any maximum of the density on a bond between two like atoms of a non-metal or metalloid to those atoms.", "Electrons between the atoms, as in an electride, count as an atom's unless the density has a maximum there.", "The remaining notes are on the crystal's structure and ground state.", "r²SCAN can give a metal moments that are too large, or that the real one lacks, and can choose the wrong order."], "caution": "The crystal's structure or ground state is in some doubt; see the notes after the results.", "structure": {"cell": {"a": 5.051, "c": 6.997}, "sites": [["Nb", "1a", 0, 0, 0], ["Mo", "1c", 0.5, 0.5, 0], ["Ni", "1b", 0, 0, 0.5], ["Ni", "1d", 0.5, 0.5, 0.5], ["Ni", "2e", 0, 0.5, 0.5], ["Ni", "2f", 0, 0.5, 0], ["Ni", "8r", 0.252, 0.252, 0.2563]], "relaxed_in": "r²SCAN", "starting_structure": "a calculated one from the Alexandria database"}, "values": {"mean_charges_e": {"Nb": 1.29, "Mo": 0.79, "Ni": -0.15}, "charges_of_unlike_sites_e": {"Ni1": 0.0, "Ni2": 0.02, "Ni3": -0.03, "Ni4": -0.32, "Ni5": -0.17}, "mean_basin_volumes_Å3": {"Nb": 11.8, "Mo": 12.7, "Ni": 11.0}}, "ground_state": {"method": "r²SCAN", "program": "our DFT code", "energy_above_hull_meV_per_atom": 43, "magnetic_order": "ferromagnetic", "kind_of_order_is_decided_in_this_method": false}, "notes_on_the_results": {"notes": ["The remaining notes are on the crystal's structure and ground state.", "The magnetic order is undecided, since the lowest states are too close to rank with confidence."]}, "run_times": {"this_property": ["Our DFT code, r²SCAN single point with Bader charges (16 atoms, 1,200 k-points, spin-polarised): 2.5 min on 16 vCPUs (AMD EPYC)."]}}